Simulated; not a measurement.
{"defect": "Mo in place of Si", "place": "3.1 Å into the amorphous SiO₂ from interface 2, monolayer MoS₂ over amorphous SiO₂", "stack": "amorphous SiO₂ on monolayer MoS₂", "series": ["Mo on the Si site of amorphous SiO₂ in a stack of amorphous SiO₂ on monolayer MoS₂, by its depth at interface 2, monolayer MoS₂ over amorphous SiO₂"], "model": "The clean cell has 183 atoms and is 12.7 × 11.0 Å in the plane. It repeats 6 Å of monolayer MoS₂ and 16 Å of amorphous SiO₂, with no vacuum. The periodic stack alternates unstrained monolayer MoS₂ with amorphous SiO₂, whose outermost O atoms are 14 Å apart, across van der Waals gaps. The oxide's faces have 2.9 hydroxyl groups per nm². The oxide was melted and quenched alone, between flat walls, on the learned potential NEP89, and then annealed on the learned potential PET-MAD, while a restraint kept the film from polarising along the normal. This one was chosen from 8 that r²SCAN+rVV10 relaxed, by their energies, gaps, built-in fields and odd coordinations. r²SCAN+rVV10 aged it by keeping whichever of 84 local disturbances lowered it, and relaxed its atoms and its period. It is one model of many possible local structures.", "method": "Plane-wave PAW DFT in our DFT code, with waves that fade out about a cutoff of 510 eV and end at 561, the one k-point (¼, ¼, ¼) and 0.01 eV of Gaussian smearing. The meta-GGA r²SCAN and the screened hybrid HSE06 each relaxed all the atoms, at a fixed lattice. In this stack r²SCAN has rVV10 and HSE06 has D3(BJ), and the others have no dispersion. In the model that corrects for periodic images, the sheet has its bulk crystal's permittivities over one layer's spacing, and a further 0.6 Å of vacuum, with smoothed edges, parts it from the insulator on each side. That width was fitted to the far atoms' potentials in 58 charged states of such stacks with glasses, and in five with h-BN. The learned potential PET-MAD, which knows no charge, relaxed 40 starts near this site and proposed 6 forms. Rough neutral single points, and then the relaxed states' orbitals, suggested which charges could be stable with the Fermi level between about -1.6 and 3.7 eV on HSE06's scale below. No charge past ±4 was tried, nor past ±2 in a cell that differs from the clean one only by an O atom or an added H. r²SCAN relaxed the likeliest forms, and some that were built by rule, with the charge +2, +1, 0, −1, −2 or −3. In each charge that it held, it also relaxed any new form among the lowest two that another learned potential found from those forms and 32 or more distortions. That search had two rounds, whose starts and forms are counted together, repeats included. The second had more and other distortions, and handed up to twice as many forms to r²SCAN. HSE06 relaxed the lowest of them and further starts, with the charge +2, +1, 0, −1, −2 or −3. Each charge's lowest state was then solved again, in every functional, with a free spin and a search for lower electronic states. A charge counts only if it stays at the defect. Its periodic images are removed by this study's own solution of Komsa and Pasquarello's model, with a Gaussian charge and a fitted dipole between layers of calculated permittivity, lined up at the far atoms. As a check, HSE06 relaxed each state again in a cell of twice the area, without that search. A layer's band edges are calculated apart, in the same functional on a k-mesh, and lined up by the potential at its inner atoms. They are the bulk material's, and lack a thin layer's confinement, though a monolayer's are those of the lone sheet. A crystal's have r²SCAN's shift from spin–orbit coupling, which nothing else has, and a glass's lie in the tails of its bands. No energy has vibrations or temperature.", "known_errors": "Against 10 measured levels of dangling bonds at Si and SiC under SiO₂, HSE06 was 0.58 eV off on average (28% of the gap). That failed our check, as it did no better between like cases than predicting no change. On Si its +1/0 levels were on average 0.31 eV too low (28%), and its 0/−1 levels 0.13 eV too high (12%). On SiC those of a C adatom over a second-layer C, which may not be the measured centre, were 2.01 eV too high (62%). Against 46 measured levels of main-group defects in bulk crystals, placed in the middle of such stacks' channels, HSE06 gave a value for 43, and was 0.13 eV off on average (7% of the gap). That missed our marks, but beat predicting no change between like cases. Against 24 measured levels of transition metals placed likewise, HSE06 was 0.18 eV off on average (13% of the gap). That passed our check. Against 9 measured levels in insulators, which are less surely assigned, HSE06 gave a value for 7, and was 0.54 eV off on average (8% of the insulator's calculated gap), mostly too low. That missed our marks, but beat predicting no change between like cases. Against 36 measured valence offsets at insulators, HSE06 was 0.73 eV off on average (36% of their size), mostly too low. That missed our marks, but beat predicting no change between like cases. HSE06's isotropic hyperfine couplings were a median of 22% from 9 measured ones. That missed our marks, but beat predicting no change between like cases. This stack's HSE06 barrier for holes from MoS₂ into amorphous SiO₂, as a mean over its interfaces, is 1.17 eV (30%) under one laboratory's measurement. A 4×4 k-mesh moved r²SCAN's formation energies of seven defects by up to 0.03 eV (about 1%) in a stack on Si that is 12 Å wide, and a Si vacancy's by 0.18 eV (about 5%) in one of 11 Å. The search for forms had one round unless the method says two, and it can miss a lower one, above all in a glass. After one round, a harder search put some charge over 0.1 eV lower in r²SCAN in 18 of 70 random defects, by 0.55 eV on average (19% of those formation energies) and up to 1.3. After two, a third round did so in 8 of 50 others, by 0.47 eV on average (23% of those formation energies) and up to 1.0. A state with fewer than two unpaired electrons had our DFT code's light search for lower electronic states, and its standard one lowered none of 180 such states. In 139 defects, VASP's r²SCAN levels on the same structures differed by 0.02 eV on average (0.8% of the first layer's HSE06 gap).", "notes": ["In HSE06's charge 0 and −1 the whole sheet has slid along the film, as only so small a cell allows. That is in its energy.", "In HSE06's charge −1 one of the stack's own H atoms has left its bond (O133–H182), which makes another defect. Its energy and levels include that reaction.", "In HSE06's charge −1 the atoms that have moved or rebonded reach nearly or right across the cell, so that form may need its own periodic images. ", "The defect may have further levels in its own layer's wider gap, since a charge whose orbital lies in the bands of monolayer MoS₂ can't be kept on it here.", "At a level outside the gap of monolayer MoS₂, one of the two charges would in time give its carrier to those bands. It stays at the defect here, since this thin cell's gap is wider or its own atoms hold it."], "conventions": "Edges, levels and orbitals count from each functional's own valence edge of monolayer MoS₂, where that layer comes nearest to the defect. A formation energy has the Fermi level there, and exchanges atoms with bcc Mo and Si. A solid element has its r²SCAN structure, a dense k-mesh, and no spin unless it's Cr, Mn, Fe, Co or Ni. A hybrid's energy for a metal is a doubtful zero, as the program often warned there of an unstable state, and its search lowered Co and Ni by 0.1 to 0.3 eV an atom. Atoms keep their numbers in the clean stack. The near atoms' places count from the defect's centre, with z across the layers. Each is at its periodic image nearest that, so a bond may cross the cell's edge. An IAO charge is an atom's charge in our DFT code's intrinsic atomic orbitals. A distortion leaves out any shift of the whole sheet against the film.", "the_site_in_the_clean_stack_in_HSE06": {"atoms": [{"atom": "Si58", "bonds_angstrom": ["O 1.612", "O 1.620", "O 1.628", "O 1.633"], "bond_angles_degrees": [104.4, 106.7, 106.9, 109.3, 113.7, 115.6], "iao_charge": 1.85}]}, "band_edges_eV": {"HSE06": {"monolayer MoS₂": {"valence": 0.0, "conduction": 2.12}, "amorphous SiO₂": {"valence": -2.76, "conduction": 4.71}}, "HISS": {"monolayer MoS₂": {"valence": 0.0, "conduction": 2.14}, "amorphous SiO₂": {"valence": -3.39, "conduction": 5.15}}, "TASK": {"monolayer MoS₂": {"valence": 0.0, "conduction": 1.76}, "amorphous SiO₂": {"valence": -2.38, "conduction": 6.12}}, "r²SCAN": {"monolayer MoS₂": {"valence": 0.0, "conduction": 1.73}, "amorphous SiO₂": {"valence": -2.13, "conduction": 4.11}}}, "lowest held charges as the Fermi level rises through the gap of monolayer MoS₂": {"HSE06": ["+1", "0"], "HISS": ["+1", "0"], "TASK": ["+1", "0"], "r²SCAN": ["+1", "0"]}, "charge_transition_levels": [{"charges": "+1/0", "eV": {"HSE06": 0.4, "HISS": 0.18, "TASK": 0.26, "r²SCAN": 0.35}, "against monolayer MoS₂": {"in the gap": ["HSE06", "HISS", "TASK", "r²SCAN"]}, "in_HSE06": {"both_charges_can_be_the_lowest": true, "from the edges of monolayer MoS₂, eV": {"over_valence": 0.4, "under_conduction": 1.72}, "from the edges of amorphous SiO₂, eV": {"over_valence": 3.15, "under_conduction": 4.32}, "at the fixed atoms of charge +1": {"vertical_level_eV": 1.49, "relaxation_energy_eV": 1.09}, "at the fixed atoms of charge 0": {"vertical_level_eV": -0.16}, "eV in a cell of twice the area": 0.37}}, {"charges": "0/−1", "eV": {"HSE06": 2.89, "HISS": 3.4, "TASK": 2.61, "r²SCAN": 2.41}, "against monolayer MoS₂": {"over the conduction edge": ["HSE06", "HISS", "TASK", "r²SCAN"]}, "in_HSE06": {"both_charges_can_be_the_lowest": true, "mass_weighted_distortion_angstrom_root_u": 9.2, "note": "The two charges differ in their bonds, so the distortion and any relaxation energy include that rebonding, which may have a barrier.", "from the edges of monolayer MoS₂, eV": {"over_valence": 2.89, "under_conduction": -0.77}, "from the edges of amorphous SiO₂, eV": {"over_valence": 5.65, "under_conduction": 1.82}, "at the fixed atoms of charge −1": {"vertical_level_eV": 0.6, "relaxation_energy_eV": 2.29}}}], "U = E(q+1) + E(q−1) − 2E(q), in eV, by q": {"0": {"HSE06": 2.49, "HISS": 3.22, "TASK": 2.36, "r²SCAN": 2.06}}, "charge_states": [{"charge": "+1", "formation_energy_eV": {"HSE06": 3.88, "HISS": 3.52, "r²SCAN": 3.69}, "in_HSE06": {"net_spin_moment_mu_B": 1, "atoms": [{"atom": "Mo184", "bonds_angstrom": {"O105": 1.822, "O131": 1.822, "O139": 1.838, "O162": 1.878, "O133": 2.262}, "iao_charge": 1.86}], "new_bonds_angstrom": {"O105–Mo184": 1.82, "O131–Mo184": 1.82, "O133–Mo184": 2.26, "O139–Mo184": 1.84, "O162–Mo184": 1.88}, "largest_move_of_a_host_atom_angstrom": {"within 5 Å": 1.38, "beyond": 0.24}, "hirshfeld_spins": {"Mo184": 0.78}, "hyperfine_couplings_MHz": [{"atom": "Mo184", "isotope": "Mo-95", "isotropic": 95.3, "principal_values": [50.7, 72.5, 162.8]}, {"atom": "O131", "isotope": "O-17", "isotropic": -4.9, "principal_values": [-43.1, 11.0, 17.2]}, {"atom": "O139", "isotope": "O-17", "isotropic": -10.7, "principal_values": [-27.3, -3.7, -1.1]}, {"atom": "O162", "isotope": "O-17", "isotropic": -4.6, "principal_values": [-18.0, 1.1, 3.0]}], "localised_orbitals": [{"eV": -1.64, "spin": "up", "filling": 1.0, "share_on_the_near_atoms": 0.67, "largest_shares": {"Mo184": 0.39, "O131": 0.12}}, {"eV": 0.66, "spin": "up", "filling": 0.0, "share_on_the_near_atoms": 0.98, "largest_shares": {"Mo184": 0.61, "O131": 0.11, "O105": 0.11}}, {"eV": 1.07, "spin": "down", "filling": 0.0, "share_on_the_near_atoms": 0.98, "largest_shares": {"Mo184": 0.63, "O131": 0.11, "O105": 0.1}}, {"eV": 1.65, "spin": "down", "filling": 0.0, "share_on_the_near_atoms": 0.99, "largest_shares": {"Mo184": 0.66, "O131": 0.11}}], "included_correction_for_periodic_images_eV": 0.22, "near_atoms_angstrom": {"Mo184": [-0.22, 0.02, -0.1], "O162": [1.38, -0.62, -0.85], "O139": [-0.06, 1.85, 0.03], "O105": [-1.5, -0.9, 0.8], "O131": [-1.19, 0.1, -1.65], "O133": [1.41, -0.2, 1.45], "Si70": [2.5, -0.84, 0.35], "H182": [1.37, -0.3, 2.42], "Si79": [-0.36, 2.92, -1.21], "O174": [0.19, 2.24, -2.55], "Si69": [-2.82, -1.93, 0.62], "Si62": [-2.37, -0.03, -2.77], "O123": [2.75, -2.39, 0.63], "O125": [-2.4, -2.86, -0.61], "O157": [-1.94, 3.07, -1.34], "O96": [3.87, -0.04, 0.2], "Si61": [1.39, 1.79, -3.5]}}, "change of HSE06's formation energy in a cell of twice the area, eV": 0.04}, {"charge": "0", "formation_energy_eV": {"HSE06": 4.28, "HISS": 3.69, "r²SCAN": 4.04}, "in_HSE06": {"net_spin_moment_mu_B": 2, "atoms": [{"atom": "Mo184", "bonds_angstrom": {"O139": 1.889, "O105": 1.918, "O162": 1.92, "O131": 1.927, "O133": 2.322}, "iao_charge": 1.67}], "new_bonds_angstrom": {"O105–Mo184": 1.92, "O131–Mo184": 1.93, "O133–Mo184": 2.32, "O139–Mo184": 1.89, "O162–Mo184": 1.92}, "largest_move_of_a_host_atom_angstrom": {"within 5 Å": 0.93, "beyond": 0.53}, "hirshfeld_spins": {"Mo184": 1.63}, "hyperfine_couplings_MHz": [{"atom": "Mo184", "isotope": "Mo-95", "isotropic": 96.0, "principal_values": [62.1, 110.1, 115.8]}, {"atom": "O139", "isotope": "O-17", "isotropic": -5.0, "principal_values": [-14.5, -0.9, 0.3]}, {"atom": "O105", "isotope": "O-17", "isotropic": -4.2, "principal_values": [-13.3, -0.3, 0.9]}, {"atom": "O131", "isotope": "O-17", "isotropic": 2.0, "principal_values": [-3.9, -1.1, 11.0]}], "localised_orbitals": [{"eV": 0.07, "spin": "up", "filling": 1.0, "share_on_the_near_atoms": 0.98, "largest_shares": {"Mo184": 0.63, "O131": 0.14}}, {"eV": 0.22, "spin": "up", "filling": 1.0, "share_on_the_near_atoms": 0.98, "largest_shares": {"Mo184": 0.62, "O131": 0.12, "O105": 0.11}}], "included_correction_for_periodic_images_eV": -0.01, "near_atoms_angstrom": {"Mo184": [0.0, 0.0, 0.0], "O139": [0.08, 1.89, 0.09], "O105": [-1.4, -0.94, 0.92], "O162": [1.57, -0.75, -0.81], "O131": [-1.11, 0.12, -1.57], "O133": [1.74, -0.24, 1.52], "Si70": [2.71, -0.92, 0.35], "Si79": [-0.27, 2.87, -1.17], "H182": [1.91, -0.25, 2.46], "Si69": [-2.69, -1.87, 0.64], "O174": [0.29, 2.25, -2.54], "Si62": [-2.19, -0.02, -2.71], "O125": [-2.33, -2.9, -0.54], "O157": [-1.85, 3.05, -1.34], "O123": [3.02, -2.46, 0.68], "O96": [4.1, -0.12, 0.17], "Si61": [1.47, 1.76, -3.48]}}, "change of HSE06's formation energy in a cell of twice the area, eV": 0.01, "higher_forms_without_the_electronic_search": {"r²SCAN": [{"eV_higher": 0.77, "net_spin_moment_mu_B": 0, "new_bonds_angstrom": {"Si70–H182": 1.46, "O105–Mo184": 1.89, "O131–Mo184": 2.0, "O133–Mo184": 1.68, "O139–Mo184": 1.88, "O162–Mo184": 1.85}, "broken_bonds_angstrom": {"Si70–O133": 3.36, "O133–H182": 2.75}}, {"eV_higher": 0.83, "net_spin_moment_mu_B": 0, "new_bonds_angstrom": {"Si70–H182": 1.46, "O105–Mo184": 1.88, "O131–Mo184": 1.92, "O133–Mo184": 1.9, "O139–Mo184": 1.92, "O162–Mo184": 1.67}, "broken_bonds_angstrom": {"Si70–O162": 3.28, "O133–H182": 2.53}}, {"eV_higher": 1.03, "net_spin_moment_mu_B": 0, "new_bonds_angstrom": {"O105–Mo184": 1.86, "O131–Mo184": 1.94, "O133–Mo184": 2.25, "O139–Mo184": 1.93, "O162–Mo184": 1.96}}, {"eV_higher": 1.15, "net_spin_moment_mu_B": 0, "new_bonds_angstrom": {"O105–Mo184": 1.88, "O131–Mo184": 1.88, "O139–Mo184": 1.91, "O162–Mo184": 1.91}}]}}, {"charge": "−1", "formation_energy_eV": {"HSE06": 7.17, "HISS": 7.09, "r²SCAN": 6.45}, "in_HSE06": {"net_spin_moment_mu_B": 1, "atoms": [{"atom": "Mo184", "bonds_angstrom": {"O162": 1.655, "O139": 1.954, "O105": 1.96, "O131": 1.99, "O133": 2.02}, "iao_charge": 1.78}, {"atom": "Si70", "bonds_angstrom": {"H182": 1.464, "O133": 1.594, "O123": 1.625, "O96": 1.649}, "bond_angles_degrees": [102.9, 106.0, 108.5, 110.0, 112.4, 116.2], "iao_charge": 1.57, "iao_charge_in_the_clean_stack": 1.86}, {"atom": "O162", "bonds_angstrom": {"Mo184": 1.655}, "iao_charge": -0.5, "iao_charge_in_the_clean_stack": -0.93}, {"atom": "O133", "bonds_angstrom": {"Si70": 1.594, "Mo184": 2.02}, "bond_angles_degrees": [133.2], "iao_charge": -0.94, "iao_charge_in_the_clean_stack": -0.86}, {"atom": "H182", "bonds_angstrom": {"Si70": 1.464}, "iao_charge": -0.22, "iao_charge_in_the_clean_stack": 0.37}], "new_bonds_angstrom": {"Si70–H182": 1.46, "O105–Mo184": 1.96, "O131–Mo184": 1.99, "O133–Mo184": 2.02, "O139–Mo184": 1.95, "O162–Mo184": 1.65}, "broken_bonds_angstrom": {"Si70–O162": 3.23, "O133–H182": 2.54}, "largest_move_of_a_host_atom_angstrom": {"within 5 Å": 1.21, "beyond": 0.84}, "hirshfeld_spins": {"Mo184": 0.83}, "hyperfine_couplings_MHz": [{"atom": "Mo184", "isotope": "Mo-95", "isotropic": 131.0, "principal_values": [91.7, 97.5, 203.7]}, {"atom": "O133", "isotope": "O-17", "isotropic": -1.0, "principal_values": [-20.2, 8.5, 8.7]}, {"atom": "O162", "isotope": "O-17", "isotropic": 5.6, "principal_values": [0.3, 3.4, 12.9]}, {"atom": "O105", "isotope": "O-17", "isotropic": -1.0, "principal_values": [-12.5, 3.9, 5.6]}], "localised_orbitals": [{"eV": 1.41, "spin": "up", "filling": 1.0, "share_on_the_near_atoms": 0.98, "largest_shares": {"Mo184": 0.6, "O133": 0.12}}], "included_correction_for_periodic_images_eV": 0.21, "near_atoms_angstrom": {"Mo184": [0.23, -0.26, -0.25], "O139": [0.4, 1.69, -0.15], "O105": [-1.17, -1.14, 0.8], "O131": [-1.24, 0.17, -1.52], "O133": [1.71, -0.37, 1.12], "O162": [1.08, -1.14, -1.36], "Si79": [-0.16, 2.71, -1.26], "Si69": [-2.57, -1.88, 0.58], "Si70": [3.16, -1.02, 1.11], "Si62": [-2.15, -0.07, -2.78], "O174": [0.26, 2.2, -2.74], "O157": [-1.76, 2.92, -1.3], "O125": [-2.4, -3.07, -0.5], "O123": [3.1, -2.5, 0.44], "Si61": [1.51, 1.69, -3.55], "O96": [4.34, -0.15, 0.35], "H182": [3.71, -1.21, 2.45]}}}], "to_add_to_HSE06's_formation_energies_eV": {"with Mo from monolayer MoS₂ that is in equilibrium with the element S": 2.9, "with Si from amorphous SiO₂ that is in equilibrium with the element O": -8.59}, "charges_tried_and_not_held": {"HSE06": {"+2": "a hole lay in the stack's own filled states, wholly or in part", "−2": "an electron lay in the stack's own empty states, wholly or in part", "−3": "an electron lay in the stack's own empty states, wholly or in part"}, "r²SCAN": {"+2": "a hole lay in the stack's own filled states, wholly or in part", "−2": "an electron lay in the stack's own empty states, wholly or in part", "−3": "an electron lay in the stack's own empty states, wholly or in part"}}, "agreement_of_the_functionals": {"formation_energies_of_one_sign": "3 of 3"}, "run_times": ["r²SCAN relaxation in our DFT code (183 atoms): 63 s on 16 vCPUs (AMD EPYC).", "search of the defect's forms with the learned potential PET-MAD, 2 runs (183 atoms): 150 to 190 s each on 16 vCPUs (AMD EPYC, Intel Xeon).", "r²SCAN single point with a search for lower states in our DFT code (183 atoms): 199 s on 16 vCPUs (AMD EPYC).", "r²SCAN rough single points on the proposed forms in our DFT code, 2 runs (183 atoms): 62 to 106 s each on 16 vCPUs (AMD EPYC 9755).", "r²SCAN relaxation in our DFT code, 25 runs (183 atoms): 13 to 52 s each on one H100.", "relaxations with a learned potential, and not DFT, 6 runs (183 atoms): 9 to 16 s each on one shared H100.", "r²SCAN single point with a search for lower states in our DFT code, 5 runs (183 atoms): 16 to 25 s each on one H100.", "HSE06 relaxation in our DFT code (183 atoms): 453 s on 16 vCPUs (AMD EPYC).", "HSE06 single point with a search for lower states in our DFT code (183 atoms): 909 s on 16 vCPUs (AMD EPYC).", "HSE06 relaxation in our DFT code, 9 runs (183 to 366 atoms): 30 to 118 s each on one H100.", "HSE06 single point with a search for lower states in our DFT code, 8 runs (183 atoms): 44 to 125 s each on one H100.", "HISS single point with a search for lower states in our DFT code, 3 runs (183 atoms): 62 to 79 s each on one H100.", "HISS single point with a search for lower states in our DFT code (183 atoms): 1,029 s on 16 vCPUs (AMD EPYC).", "TASK single point with a search for lower states in our DFT code, 3 runs (183 atoms): 15 to 18 s each on one H100.", "TASK single point with a search for lower states in our DFT code (183 atoms): 193 s on 16 vCPUs (AMD EPYC).", "HSE06 relaxation in our DFT code (366 atoms): 61 s on one H200."]}